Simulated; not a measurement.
{"formula": "Ag2Zr(SeO3)2F2", "space_group": "Cmce", "property": "point defect", "of": {"defect": "Tm on Ag's site", "site": ["Ag", "8d", 0.2204, 0, 0]}, "method": {"name": "HSE06 supercell at one k-point, with the atoms held where r²SCAN left them after a search in PBEsol, and corrected for its size, with the 4f electrons of Tm held in the core, as many as Tm³⁺ has", "program": "VASP 6.6.1, with our DFT code for the band gap and the permittivities, and pydefect 0.10.1 for the correction", "known_error": "This sort of defect wasn't checked systematically, but donors' levels deeper than 0.1 eV were 0.3 eV from measured ones on average, and anion vacancies' 0.5 eV; any level at which the 4f shell of Tm gains or loses an electron is missing, and so is any charge that needs one."}, "notes": ["Only the nearest neighbours are listed, so longer bonds may be left out.", "The remaining notes are on the crystal's structure and ground state.", "r²SCAN puts Cu's and Ag's filled d levels too high, so such a compound's gap is typically 0.8 to 1.5 eV too narrow, and can close."], "caution": "Some of these results are doubtful; see the notes after them.", "structure": {"cell": {"a": 7.404, "b": 31.432, "c": 6.29}, "sites": [["Ag", "8d", 0.2204, 0, 0], ["Ag", "8e", 0.25, 0.2328, 0.25], ["Zr", "8e", 0.25, 0.1193, 0.25], ["Se", "8f", 0, 0.0756, 0.6623], ["Se", "8f", 0, 0.182, 0.8721], ["O", "8f", 0, 0.0243, 0.7364], ["O", "8f", 0, 0.2353, 0.9161], ["O", "16g", 0.183, 0.0741, 0.491], ["O", "16g", 0.1823, 0.1685, 0.0259], ["F", "8f", 0, 0.0933, 0.1215], ["F", "8f", 0, 0.1453, 0.3869]], "relaxed_in": "r²SCAN", "starting_structure": "a measured one from the Crystallography Open Database"}, "values": {"host_band_gap_eV": 3.75, "stable_charges": [2, 0], "further_charges_may_be_stable": true, "transition_levels": [{"charges": "+2/0", "above_valence_band_eV": 2.37, "below_conduction_band_eV": 1.38}]}, "ground_state": {"method": "r²SCAN", "program": "our DFT code", "energy_above_hull_meV_per_atom": 0, "magnetic_order": "none"}, "notes_on_the_results": {"notes": ["Charges from +2 to 0 were calculated, in a supercell of 104 atoms whose images lie 9.7 Å apart. There, at one mean-value k-point, away from Γ, VASP relaxed 13 defect structures with PBEsol, and then, with r²SCAN, the best at each charge that the defect held. A relaxation stops, often at its first step in the second functional, once it is predicted to gain under 4 meV more in the first or 8 meV in the second, and that gain is counted. One that runs out of steps may have up to 50 meV left. The size correction (after Kumagai and Oba) uses a static permittivity of 8.8 to 10.7 by axis. Of two sites it is on the one that is lowest at a charge of +2, by 0.51 eV in PBEsol. Its other charges were started only there, and on another site its levels may differ.", "VASP then ran HSE06 on three of the defect's structures and on the perfect cell, with the atoms held. Those are the states that were stable in r²SCAN or might become so, and the hybrid hasn't tested any other charge. The valence-band top is the perfect cell's highest level, moved by r²SCAN's step from its k-point to the true top, and the gap of 3.8 eV is HSE06's by our DFT code.", "As the Fermi level rises through the gap, the defect's charge goes from +2 to 0. (+2/0) lies 2.37 eV above the valence-band top and 1.38 eV below the conduction-band bottom. It takes more than one electron at once (negative U), and there the charge +1 lies 0.35 eV higher. No negative state was found to be stable in the gap.", "Counting from the valence-band top, the study from r²SCAN's energies, in the same gap, has (+2/0) at 2.28 eV.", "At a charge of +2, it has 6 O at 2.21 to 2.34 Å, where Ag had 6 O at 2.44 to 2.66 Å. At a charge of 0, it has 6 O at 2.02 to 2.43 Å, where Ag had 6 O at 2.44 to 2.66 Å, and one O atom has moved 1.2 Å off its site.", "At a charge of +1, HSE06 leaves a force of 0.7 eV/Å, net of any in the perfect cell, on an atom of a localised state that misses being stable by 0.35 eV, so that state might gain up to some tenths of an eV by relaxing.", "At a charge of 0 at least one starting structure didn't settle, or rearranged the whole cell, and is left out. The 4f electrons of Tm are held in the core, so any band edge, level or trapping that they would bring is left out. No run was made at a negative charge, since the search stops where PBEsol shows no level of the defect's own for more electrons, so such a state isn't ruled out.", "HSE06 often makes so wide a gap too narrow, by a few tenths of an eV or, in the widest, by over 2 eV, so levels may lie further from one edge or both than is given, and one just inside the true gap may be missed."]}, "run_times": {"this_property": ["Our DFT code, r²SCAN single point (52 atoms, 12 k-points): 22 s on 4 vCPUs (AMD EPYC).", "Our DFT code, HSE06 single point (52 atoms, 12 k-points): 2.9 min on 32 vCPUs (AMD EPYC).", "Our DFT code, r²SCAN single point with band energies (52 atoms, 32 k-points, bands at 4 k-points): 14 s on 16 vCPUs (AMD EPYC).", "Our DFT code, r²SCAN DFPT Γ-point phonons, permittivity and Born charges with their ground state (52 atoms, 32 k-points, further k-points of its own for the field's response): 7.3 min on 16 vCPUs (AMD EPYC).", "pydefect, finite-size charge corrections, 12 runs: 2 to 4 s each on 4 vCPUs (AMD EPYC), summing to 31 s.", "Its runs, timed or not, include those on the perfect crystal, and the semilocal search for the defect's structures."]}}